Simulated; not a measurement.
{"formula": "AuSbSe", "space_group": "C2/c", "property": "dielectric response", "method": {"name": "r²SCAN perturbation theory for the field, and r²SCAN+rVV10 finite displacements for the vibrations, at 0 K", "program": "dft"}, "notes": ["The indices and the reflectance, at normal incidence, hold well below the gap and above the vibrations, and the polarisability is by Clausius and Mossotti's relation. A single permittivity is a mean over directions, and the single index and the reflectance follow from the mean electronic permittivity. The principal indices are listed lowest first, and the birefringence is their spread.", "Tensors have x along a and y in the plane of a and b, and a Born tensor is that of the atom at its site's listed position, with a row for each direction of the field.", "The listed frequencies are harmonic, at Γ and transverse, with each degenerate set given once. Stability away from Γ wasn't calculated.", "The values leave out spin–orbit coupling.", "The remaining notes are on the crystal's structure and ground state.", "Without spin–orbit coupling, a narrow gap in r²SCAN+rVV10 of a compound of Sb, Te, Hg or Tl can be too wide as well as too narrow."], "caution": "Some of these results are doubtful; see the notes after them.", "structure": {"cell": {"a": 11.485, "b": 4.456, "c": 11.889, "beta": 104.67}, "sites": [["Au", "8f", 0.1322, 0.2176, 0.1316], ["Sb", "8f", 0.0358, 0.2174, 0.9016], ["Se", "8f", 0.2008, 0.1337, 0.3546]], "relaxed_in": "r²SCAN+rVV10", "starting_structure": "a guess, made by putting other elements into another crystal's structure, and relaxing or resizing it with learned potentials"}, "values": {"static_permittivity": 30.7, "electronic_permittivity": 25.7, "ionic_permittivity": 4.98, "refractive_index": 5.07, "principal_refractive_indices": [4.634, 4.96, 5.566], "birefringence": 0.931, "reflectance_below_the_gap": 0.449, "electronic_polarisability_Å3_per_formula_unit": 15.7, "static_permittivity_tensor": [[30.0, 0, 0.2], [0, 25.9, 0], [0.2, 0, 36.1]], "electronic_permittivity_tensor": [[24.6, 0, -0.1], [0, 21.5, 0], [-0.1, 0, 31.0]], "born_charges_e": [{"site": "Au", "mean": 0.71, "tensor": [[0.85, 0.55, 0.14], [0.09, 0.27, 0.07], [0.2, -0.55, 1.01]]}, {"site": "Sb", "mean": 1.96, "tensor": [[2.33, -0.1, 0.06], [0.59, 1.87, -0.12], [-0.13, 0.64, 1.7]]}, {"site": "Se", "mean": -2.67, "tensor": [[-3.18, 0.46, -0.2], [0.73, -2.13, 0.47], [-0.07, 1.09, -2.71]]}], "infrared_active_frequencies_cm-1": [40, 41, 65, 80, 81, 121, 121, 145, 146, 154, 154, 177, 179, 194, 200], "permittivity_that_each_adds": [0.38, 0.06, 0.03, 0.01, 0.08, 0.81, 1.28, 0.02, 0.85, 0.73, 0.02, 0.1, 0.02, 0.55, 0.04], "other_optical_frequencies_cm-1": [43, 45, 58, 59, 74, 80, 86, 89, 126, 130, 145, 145, 158, 161, 181, 184, 195, 198], "highest_polar_longitudinal_frequency_cm-1": 201}, "ground_state": {"method": "r²SCAN+rVV10", "program": "dft", "energy_above_hull_meV_per_atom": 1, "magnetic_order": "none"}, "notes_on_the_results": {"notes": ["Those differ slightly, which adds to the error of any difference between the runs, and can by itself fail a check.", "The least direct gap is only 0.58 eV in r²SCAN+rVV10, whose gaps are usually too narrow, so the electronic permittivity and the figures that grow with it may be too large. In our tests r²SCAN's ε∞ was 7% above measurement in GaAs, but 29% in Cu₂O, whose band edge has d states.", "Of the 4.98 that the ions add to the mean permittivity, 1.28 comes from the vibration at 121 cm⁻¹ (kinetic energy 54% Se and 40% Sb), 0.85 from that at 146 cm⁻¹ (41% Se, 35% Sb and 24% Au) and 0.81 from that at 121 cm⁻¹ (62% Se and 35% Sb). The lowest vibration that adds 0.1 or more is at 40 cm⁻¹ (47% Au, 41% Sb and 12% Se), and adds 0.38. The polar vibrations' mean frequency, weighted by what each adds and taken over inverse squares, is 97 cm⁻¹.", "The lowest optical vibration's kinetic energy is 47% Au, 41% Sb and 12% Se, and the highest one's 70% Se and 30% Sb.", "With so narrow a gap the electronic permittivity can be far off.", "The structure's symmetry forbids piezoelectricity.", "The remaining notes are on the crystal's structure and ground state.", "Learned potentials relaxed some other structures of this formula and put them higher, and DFT didn't calculate them, so one may still be lower."], "on_the_method": {"known_error": "In our tests against measurements, in r²SCAN, electronic permittivities over 5, in transition metals' compounds, were typically 16% too high (12 crystals), and static ones from 20 to 40 were 16% off (20, mostly measured at room temperature)."}}, "run_times": {"this_property": ["r²SCAN+rVV10 finite-difference Γ-point phonons with their ground state (12 atoms, 150 k-points): 6.5 min on 16 vCPUs (Intel Xeon).", "r²SCAN DFPT permittivity and Born charges with their ground state (12 atoms, 150 k-points, 360-point k-mesh for the field's response in a reduced basis): 14 min on 16 vCPUs (Intel Xeon).", "r²SCAN DFPT permittivity and Born charges with their ground state (12 atoms, 540 k-points, further k-points of its own for the field's response): 6.2 min on 16 vCPUs (Intel Xeon).", "Together these used 7.0 vCPU-hours."]}}